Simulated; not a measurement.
{"series": "Scattering at L12-Al3Zr(111), with roughness on the atoms' scale", "what_changes": "the roughness", "about": "These values are gathered from the members' own records, and the series may have further members that aren't given here. A pair of members is compared in the methods that have both. The methods disagree on it if two put it in opposite orders, each by more than any stated margin, and it's otherwise too close to tell if one is within that margin. Signs are counted likewise. A percentage is null where the mean size is within the margin. Agreement between methods doesn't show that they're right.", "quantities": [{"quantity": "drift_lost", "methods_and_checks": ["Plane-wave PAW DFT in the DFT code gave the probabilities with which the face reflects each Bloch state at the Fermi level of a half-infinite crystal into each other one. Boltzmann's equation then gave what that costs a current along the face, with the crystal's own band velocities and one mean free path for all states. Nothing is fitted. Structures were relaxed in r²SCAN (with rVV10 under a sheet), in cells about 1 nm wide, but for steps and ordered layers. A learned potential first relaxed any defects and roughness, and annealed or melted any cover that was laid at random, which may have ordered. All methods share those structures. Faces and their endings were chosen by their geometry, and not by their energies. drift_lost is 0 for a face that keeps every electron's velocity along it, and 1 for a diffuse one, and it passes 1 where electrons are turned back. One minus it is the specularity that gives a thick film the same resistivity under Fuchs' boundary condition on this crystal's own Fermi surface. That isn't the one that the free-electron formula would fit, nor the share that keeps its wavevector. The added resistivity times the thickness is for one such face on a film that is much thicker than the mean free path, and doesn't depend on that path. Both are means over the current's directions in the face, unless one is named. A point defect's cross-section is the rise in drift_lost over the flat bare face's, times the area for each defect. The atoms are frozen. Left out are roughness on scales beyond the cell, any conduction by surface states or by a covering layer itself, collisions while an electron lingers at the face, and a thin film's own quantised bands. This method missed its lab check. The main method differed from 14 measured rises in resistivity of thin single-crystal films, of 6 elemental metals, by a factor of 1.8 on average (all too low), with a guessed roughness or cover and the other face diffuse. In the one magnet it was over fourfold too low. It differed from 12 measured effects of covering or roughening a face by a factor of 2.0 on average, and on differences between one metal's covers did hardly better than predicting none. Nearly all of those measurements are from one laboratory. No compound has a firm check. Earlier calculations of scattering at faces missed too. For adsorbates in eight small cells, a cutoff of 570 eV, a thicker slab and a denser self-consistent mesh each moved drift_lost by at most 1.5%, four times the summed k-points by at most 3% (but one bare face's by 7%), and a deeper and finer relaxation by at most 6%. Cells 1.5 times as wide moved it by at most 3% for four rough faces and by +13% for an oxidised one, and raised four lone adsorbates' cross-sections by 0 to 23%. A smearing of 0.2 eV can itself change a face's reflections. Quantum wave packets, in tight-binding models fitted to DFT, were run on wide unrelaxed films 4 to 10 nm thick, with a lifetime of 15 fs. Their rise over the bulk's resistivity was the following multiple of this model's for the same finite film: 1.07 to 1.4 for rough Cu(111) and Cu(100), 1.4 to 1.6 for rough Rh(111), 1.6 to 2.4 for rough Mo(100), 0.8 to 0.9 for flat Cu(111), 1.2 to 1.3 for flat Rh(111), and 1.6 to 1.9 for flat Mo(100). On flat Cu(100) they gave a rise of 2 to 4%, where this model gives under 0.5%."], "members": [{"member": "flat and bare", "r²SCAN": 0.492, "PBEsol": 0.514, "LAK": 0.489}, {"member": "half of a further layer, on random sites", "note": "A whole layer of the conductor is 2.36 Å thick. Its own record has a doubt."}, {"member": "half of a further layer, as a strip between two straight steps", "note": "A whole layer of the conductor is 2.36 Å thick. Its steps are about 15.0 Å apart.", "r²SCAN": 0.631, "PBEsol": 0.642, "LAK": 0.637}]}]}